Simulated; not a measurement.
{"formula": "Na3Er2TmO6", "space_group": "C2/m", "property": "effective masses", "method": {"name": "r²SCAN without spin–orbit coupling or phonons, as the bare bands' conductivity masses, averaged over each edge's carriers at 300 K", "program": "Our DFT code and BoltzTraP2 26.3.1", "known_error": "We have no test with 4f electrons in the core, and in our tests against HSE06 with spin–orbit coupling, r²SCAN's mean masses were 8% off for the electrons of 12 semiconductors and 13% off for the holes of nine, which were mostly too light."}, "notes": ["A carrier's mass is the harmonic mean over directions.", "The distance to the next band is the least at one k-point, among the states within 0.1 eV of the edge.", "Real 4f levels, which are left out, can lie within the gap, and then take the place of a band edge.", "The remaining notes are on the crystal's structure and ground state.", "Er and Tm are calculated as trivalent, with their 4f electrons held in the core, so those moments and levels are left out. Their PAW files are pslibrary's, regenerated with an added f projector that was set by agreement with VASP.", "Tm's empty 4f level may really lie below the conduction band, and narrow the gap.", "The gap in r²SCAN is usually too narrow, unless a real 4f level lies inside it."], "structure": {"cell": {"a": 5.8, "b": 10.047, "c": 5.809, "beta": 109.44}, "sites": [["Na", "2a", 0, 0, 0], ["Na", "4g", 0, 0.334, 0], ["Er", "4h", 0, 0.1667, 0.5], ["Tm", "2d", 0, 0.5, 0.5], ["O", "4i", 0.2386, 0, 0.7107], ["O", "8j", 0.2361, 0.3342, 0.7109]], "relaxed_in": "r²SCAN", "starting_structure": "a calculated one from the Alexandria database"}, "values": {"electron_mass_mₑ": 0.42, "electron_masses_by_direction_mₑ": {"along b": 0.4, "along a": 0.4, "normal to the ab plane": 0.44}, "electron_density_of_states_mass_mₑ": 0.41, "effective_density_of_conduction_states_at_300_K_per_cm3": 6.6e+18, "conduction_bottom_at": "Γ", "distance_to_the_next_conduction_band_eV": 1.62, "hole_mass_mₑ": 2.7, "hole_masses_by_direction_mₑ": {"along b": 2.2, "along a": 2.2, "normal to the ab plane": 4.3}, "hole_density_of_states_mass_mₑ": 7.2, "effective_density_of_valence_states_at_300_K_per_cm3": 4.9e+20, "valence_top_at": "Γ", "distance_to_the_next_valence_band_eV": 0.0}, "ground_state": {"method": "r²SCAN", "program": "our DFT code", "energy_above_hull_meV_per_atom": 5, "magnetic_order_without_4f_moments": "none"}, "notes_on_the_results": {"notes": ["Two bands meet at the valence top, to within 5 meV."]}, "run_times": {"this_property": ["Our DFT code, r²SCAN single point with band energies (12 atoms, 4×4×4 k-mesh, bands at 94 k-points): 17 s on 4 vCPUs (Intel Xeon).", "Our DFT code, r²SCAN single point with band energies, 4 runs (12 atoms, 4×4×4 k-mesh): from 10 s (bands at 320 k-points) to 14 s (bands at 264 k-points) on 16 vCPUs (Intel Xeon), summing to 48 s.", "BoltzTraP2, band interpolation and Boltzmann transport (12 atoms, 7 bands, 614 irreducible k-points): 8 s on 4 vCPUs (AMD EPYC).", "Together these used 14 vCPU-minutes."]}}